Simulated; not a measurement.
{"formula": "Ac4N2Te2Se", "space_group": "C2/m", "property": "band gap", "method": {"name": "HSE06, without phonons or spin–orbit coupling, but for the values that name the coupling", "program": "dft", "known_error": "In our tests on 150 semiconductors to which it gave 1 to 4 eV, HSE06 missed the measured gap by 0.3 eV on average, and was up to about 1 eV too narrow in ionic ones."}, "notes": ["The change that spin–orbit coupling makes to the gap is from HSE06 made self-consistent with it.", "In our tests on 16 gaps under 4 eV, HSE06 with the coupling was 0.2 eV narrower than measured on average, and it can be 1 eV narrower in an ionic crystal.", "Coordinates of k are in the reciprocal axes of the conventional cell."], "structure": {"cell": {"a": 16.642, "b": 4.323, "c": 8.002, "beta": 110.07}, "sites": [["Ac", "4i", 0.2122, 0, 0.1584], ["Ac", "4i", 0.4607, 0, 0.241], ["N", "4i", 0.3266, 0, 0.022], ["Te", "4i", 0.1301, 0, 0.5347], ["Se", "2a", 0, 0, 0]], "relaxed_in": "r²SCAN+rVV10", "starting_structure": "a calculated one from the Alexandria database"}, "values": {"band_gap_eV": 1.58, "gap_type": "indirect", "valence_top_at": "Γ", "conduction_bottom_at": "zone-boundary point k = (1, 0, 0)", "least_direct_gap_eV": 1.62, "least_direct_gap_at": "Γ", "band_gap_with_spin_orbit_eV": 1.43, "least_direct_gap_with_spin_orbit_eV": 1.48}, "ground_state": {"method": "r²SCAN+rVV10", "program": "dft", "energy_above_hull_meV_per_atom": 4, "band_gap_eV": 1.16, "band_gap_with_spin_orbit_eV": 1.06, "magnetic_order": "none"}, "run_times": {"this_property": ["HSE06 single point with band energies (9 atoms, 80 k-points, bands at 4 k-points): 28 s on 32 vCPUs (AMD EPYC).", "HSE06 single point (9 atoms, 16 k-points): 17 s on 16 vCPUs (Intel Xeon).", "HSE06+SOC single point (9 atoms, 16 k-points): 3.7 min on 32 vCPUs (AMD EPYC).", "Together these used 2.3 vCPU-hours."]}}